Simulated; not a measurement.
{"formula": "Ag2F5", "space_group": "P-1", "property": "magnetic ground state among collinear orders", "method": {"name": "r²SCAN", "program": "dft", "known_error": "On insulators without a U in our tests, it told rightly whether a magnet has a net moment or is an antiferromagnet in 124 of 135, missed measured ordered moments by 0.4 μB on average, and gave an order to 9 of 22 that really have none. Its competing phases and elements may have used any of our builds. Put on one zero, their energies agreed within 0.13 meV per atom in nine of ten, but about one magnetic run in fifty ended in another state."}, "notes": ["The moments are spins alone, and a site's is that within a sphere whose radius is about 0.4 of its atom's shortest bond.", "A label such as Ag1 counts that element's sites, in the structure's order."], "caution": "Some of these results are doubtful; see the notes after them.", "values": {"magnetic_order": "ferrimagnetic", "kind_of_order_is_decided_in_this_method": true, "net_moment_μB_per_formula_unit": 0.0, "site_moments_μB": {"Ag1": 0.41, "Ag4": 0.42, "Ag5": -0.42, "F3": 0.06, "F8": 0.05}, "list_of_orders": [{"order": "spins opposed in all of the Ag4–Ag5 pairs at 3.84 Å, all of the Ag1–Ag5 pairs at 3.90 Å and none at 4.21 Å", "energy_meV_per_magnetic_atom": -54}, {"order": "the ground state's order (spins opposed in all of the Ag4–Ag5 pairs at 3.84 Å, all of the Ag1–Ag5 pairs at 3.90 Å and all at 4.21 Å)", "energy_meV_per_magnetic_atom": -54}, {"order": "no moments", "energy_meV_per_magnetic_atom": 0}]}, "structure": {"cell": {"a": 4.921, "b": 7.373, "c": 11.18, "alpha": 88.7, "beta": 89.26, "gamma": 74.26}, "sites": [["Ag", "1a", 0, 0, 0], ["Ag", "1b", 0, 0, 0.5], ["Ag", "1c", 0, 0.5, 0], ["Ag", "1g", 0, 0.5, 0.5], ["Ag", "2i", 0.456, 0.2214, 0.2483], ["Ag", "2i", 0.4554, 0.7124, 0.233], ["F", "2i", 0.0149, 0.3405, 0.8646], ["F", "2i", 0.1165, 0.3746, 0.3402], ["F", "2i", 0.0693, 0.2232, 0.5766], ["F", "2i", 0.1637, 0.2696, 0.0922], ["F", "2i", 0.2104, 0.9448, 0.8405], ["F", "2i", 0.3446, 0.9502, 0.3156], ["F", "2i", 0.309, 0.8319, 0.5868], ["F", "2i", 0.3881, 0.8545, 0.0811], ["F", "2i", 0.4412, 0.525, 0.8516], ["F", "2i", 0.5301, 0.5723, 0.3804]], "relaxed_in": "r²SCAN", "starting_structure": "a calculated one from the Open Quantum Materials Database"}, "ground_state": {"method": "r²SCAN", "program": "dft", "energy_above_hull_meV_per_atom": 0}, "notes_on_the_results": {"notes": ["By their coarse meshes of k-points, the list's energies can be several meV off.", "Its opposed Ag moments are equal, as in an antiferromagnet, and it counts as ferrimagnetic only because no symmetry relates their sites. Spins are opposed in all of the Ag4–Ag5 pairs at 3.84 Å and in all of the Ag1–Ag5 pairs at 3.90 Å. The pairs that F bridges at over 140° are Ag–F–Ag at 3.84 Å (142°) and 3.90 Å (146°), all opposed.", "No state is clearly lower than this one, of those found from 28 collinear starts. The list's distances and energies, per magnetic atom, are from rougher runs with fewer k-points, on one structure close to the final one. With the two compared states relaxed and with the full k-points, this state lies 31 meV per magnetic atom below the state that parallel spins led to. Some spins of a parallel start turned over by themselves, so there is no relaxed parallel state to compare with. In the list, the state at 0 is a metal. The atoms that count as magnetic here are half of the Ag.", "Without a U, the gap in r²SCAN of a compound with moments on an open d shell can be several times too narrow."]}}